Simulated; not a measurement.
{"formula": "Rb4KPu3O12", "space_group": "Im-3m", "property": "relaxed structure and formation energy", "method": {"name": "r²SCAN", "program": "dft", "known_error": "On compounds of Pa to Cm in our tests, with or without rVV10, it missed over 50 measured formation enthalpies by 0.07 to 0.08 eV per atom and 147 volumes by 2.2% on average."}, "notes": ["A learned potential took the relaxation's first steps, and DFT finished it. No distortion of lower symmetry was looked for, except any that an order of spins or orbitals brings, so the crystal may be unstable against one.", "The values with spin–orbit coupling rest on a further run, with no atom moved and the spins started along c. All the others leave it out. With Pa to Cm we haven't tested the coupling's effect on the formation energy against measurement, and it can differ much between functionals and between programs.", "The hull is built from a list of measured and predicted phases of these elements, in the same method. Most of those were relaxed by a learned potential and then loosely by DFT, which in a few left the potential's cell as it was.", "In our tests the cohesive energies of Th to Cm missed by up to 1 eV per atom.", "The density takes Pu's mass number as 244.", "A label such as O1 counts that element's sites, in the structure's order.", "The formation energy is relative to bcc Rb, bcc K, distorted δ-Pu (not its usual form, antiferromagnetic in r²SCAN, unlike the real metal) and O₂ molecules.", "Our list of phases has no other structure of this formula, so none was compared.", "A partly filled 5f shell has several states in r²SCAN, and a calculation can end in one that is up to 0.1 eV per atom above the lowest, with another gap and another ranking of the magnetic orders.", "The moments on plutonium are the spins alone, without the orbital moment, which opposes the spin and is usually as large or larger. The real moments on plutonium, and their order, may be quite different, or they may vanish.", "Plutonium has no stable isotope, so this crystal is radioactive.", "Its two gaps alone don't show whether spin–orbit coupling has inverted the bands.", "With spin–orbit coupling a gap in r²SCAN is usually too narrow, unless the bands are inverted, so it needn't be nearer the real one than the gap without.", "r²SCAN can choose the wrong magnetic order, or give one to a crystal that really has none."], "structure": {"cell": {"a": 8.742}, "sites": [["Rb", "8c", 0.25, 0.25, 0.25], ["K", "2a", 0, 0, 0], ["Pu", "6b", 0, 0.5, 0.5], ["O", "12d", 0.25, 0, 0.5], ["O", "12e", 0.2907, 0, 0]], "relaxed_in": "r²SCAN", "before_relaxation": {"source": "a calculated one from the Alexandria database", "space_group": "Im-3m", "cell": {"a": 8.832}, "sites": [["Rb", "8c", 0.25, 0.25, 0.25], ["K", "2a", 0, 0, 0], ["Pu", "6b", 0, 0.5, 0.5], ["O", "12d", 0.25, 0, 0.5], ["O", "12e", 0.2896, 0, 0]]}}, "values": {"formation_energy_eV_per_atom": -2.481, "energy_above_hull_meV_per_atom": 0, "cohesive_energy_eV_per_atom": 4.86, "band_gap_eV": 0.35, "gap_is_direct": false, "least_direct_gap_eV": 0.62, "density_g_per_cm3": 6.49, "volume_Å3_per_atom": 16.7, "magnetic_order": "ferrimagnetic", "kind_of_order_is_decided_in_this_method": true, "net_moment_μB_per_formula_unit": 3.0, "formation_energy_with_spin_orbit_eV_per_atom": -2.549, "band_gap_with_spin_orbit_eV": 0.2, "dimensions_of_bonding": 3, "is_polar": false, "nearest_neighbours_Å": {"Pu–O": 1.83, "K–O": 2.54, "Rb–O": 3.09}, "neighbours": {"Rb": "12 O (6 at 3.09 and 6 at 3.11 Å) [RbO₁₂ cuboctahedron]", "K": "6 O at 2.54 Å [KO₆ octahedron]", "Pu": "6 O (2 at 1.83 and 4 at 2.19 Å, the nearest two 180° apart) [PuO₆ octahedron, uneven bonds]", "O1": "2 Pu at 2.19 Å (180° apart) and 4 Rb at 3.09 Å", "O2": "1 Pu at 1.83 Å, 1 K at 2.54 Å and 4 Rb at 3.11 Å"}, "shortest_distances_of_other_pairs_Å": {"Rb–K": 3.79, "Rb–Pu": 3.79}, "lowest_mixture_of_other_formulas": [{"formula": "Rb2PuO4", "space_group": "I4/mmm", "share_of_atoms": 0.35, "formation_energy_eV_per_atom": -2.46, "structure_is_from": "the Materials Project"}, {"formula": "Rb2Pu2O7", "space_group": "P-1", "share_of_atoms": 0.275, "formation_energy_eV_per_atom": -2.613, "structure_is_by_analogy": true}, {"formula": "RbK2PuO5", "space_group": "Immm", "share_of_atoms": 0.225, "formation_energy_eV_per_atom": -2.277, "structure_is_from": "Alexandria"}, {"formula": "RbPuO4", "space_group": "P2_1/c", "share_of_atoms": 0.15, "formation_energy_eV_per_atom": -2.411, "structure_is_by_analogy": true}], "energy_above_that_mixture_meV_per_atom": -28}, "notes_on_the_results": {"notes": ["Through its 6 O, Pu shares corners with 4 Pu (Pu–O–Pu 180°). That count leaves out Rb and K.", "The relaxed crystal is itself among the listed phases, one from Alexandria.", "A distortion to a lower symmetry shifts atoms by up to 0.08 Å, which is averaged out in the structure that is given. Before that averaging, 1/3 of Pu has 6 O (2 at 1.84 and 4 at 2.11 Å) and 2/3 has 6 O (2 at 1.83, 2 at 2.18 and 2 at 2.27 Å).", "The band gap is indirect, from P to Γ. Both edges of the gap belong to the majority spin. The least direct gap within one spin lies at a point near k = (0.29, 0, 0). r²SCAN puts the filled 5f levels of plutonium too high and the empty ones too low, so the real gap may be much wider than r²SCAN's, as it was by 1.5 to 2 eV in our tests of three dioxides. Here k is in the reciprocal axes of the conventional cell."]}, "run_times": {"relaxation_and_ground_state": ["The learned potential PET-OMat, first guess at the structure, which DFT may not use (20 atoms): 8 s on 4 vCPUs (AMD EPYC).", "r²SCAN single point, 18 runs: from 19 s (20 atoms, 4×4×4 k-mesh, light settings) to 3.9 min (20 atoms, 32 k-points, spin-polarised, light settings) on 4 vCPUs (Intel Xeon), summing to 23 min.", "r²SCAN single point, 27 runs (spin-polarised): from 15 s (40 atoms, 32 k-points, light settings) to 3.8 min (80 atoms, 16 k-points, light settings) on 16 vCPUs, summing to 32 min.", "r²SCAN relaxation, 7 runs (spin-polarised): from 40 s (20 atoms, 5×5×5 k-mesh, 4 steps) to 23 min (80 atoms, 36 k-points, 9 steps) on 16 vCPUs, summing to 66 min.", "r²SCAN single point with band energies, 3 runs (20 atoms, spin-polarised): from 12 s (32 k-points, bands at 13 k-points) to 64 s (5×5×5 k-mesh, bands at 62 k-points) on 16 vCPUs, summing to 1.7 min.", "r²SCAN+SOC single point with band energies, 2 runs (20 atoms, 32 k-points): 2.4 min (bands at 13 k-points) and 7.0 min (with a search for the band edges over many further k-points) on 16 vCPUs.", "Together these used 31 vCPU-hours."]}}